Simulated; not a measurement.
{"subject": "A step of wet etching: the Ge–Ge bond of Ge(GeH₃)₂(OH)–GeH₃, attacked in water by H₂O₂, as an oxidant, with 3 further water molecules", "context": "The cluster is a free molecule that stands for one site of germanium, with no lattice to hold it. The etchant is met in peroxide baths. Clusters and etchants are crossed systematically, so this needn't be a workable etch, and one step's rate isn't a film's etch rate.", "cluster_smiles": "[OH][Ge:1]([GeH3])([GeH3])[GeH3:2]", "etchant_smiles": "[OH:3][OH:4]", "numbered_atoms": "1 is the centre, 2 leaves it, and 3 or an atom like it attacks, and parts from 4. Protons on N, O, S and halogens are free to move, so the names are of the starting forms.", "total_charge": 0, "method": {"search": "A learned potential (OrbMol-v2), with a correction for the solvent that we fitted to DFT, searched at random for the complexes, intermediates and saddles, with protons passing directly or by way of the other molecules. It kept only paths on which the named etchant breaks the named bond, though a water may bind the centre too, and which leave the cluster's other bonds whole. So an attack by another of the molecules, on another bond or on a capping group may be faster. Most of that search ran on a quicker network that we taught to copy the potential, which then refined the lowest. A further search sought only a 1,2-shift, in which the oxidant's O binds one end of the bond, and the other end moves on to it as the oxidant splits. All structures are closed shells, so no path by way of radicals, or of the solid's own electrons and holes, was searched.", "structures_and_vibrations": "B3LYP-D4 in PySCF, in a C-PCM continuum of water with SMD's radii (but at least 2 Å for metals), then converged the lowest candidates, followed each saddle downhill to both its ends by relaxations in short steps, and gave the vibrations, by differences of its forces. Its basis is def2-SVP on H to F, and def2-TZVP on heavier atoms without the main groups' f functions, with diffuse functions on N, chalcogens and halogens. Every structure, vibration and energy here is from DFT or beyond. ", "energies": "Final energies are single points by PySCF, in the def2-TZVPD basis with density fitting, in SMD's continuum of water at 25 °C, with SMD18's radii for Br and I and at least 2 Å for each metal. Elements past Kr have def2's scalar-relativistic core potentials, and there is no other relativity, no spin–orbit coupling and no counterpoise correction. The second continuum is C-PCM, with 1.2 times the van der Waals radii (1.32 Å for H, and at least 2.4 Å for metals) and no surface tensions. The values in a vacuum are on the same structures. There most ions with two or more negative charges don't bind their last electrons, which only the basis holds in. CCSD(T) is a composite estimate of its basis limit in a vacuum, with ωB97M-V's solvation energy added: Hartree–Fock in quadruple zeta, MP2's correlation extrapolated from triple and quadruple zeta (both by PySCF), and Psi4's DLPNO-CCSD(T) less its local MP2 in triple zeta, with its normal cut-offs, but for a tight one on pairs and looser ones on triples. The bases are jun-cc-pV(n+d)Z for H, B to F and Al to Cl, cc-pwCVnZ for the d block, and aug-cc-pwCVnZ less its highest diffuse shell for the heavier p block, with core potentials from Cu on. The d block's outer cores and the heavier p block's d shells are correlated, and other cores are frozen. On 14 small reactions of ours, the local approximation was 0.014 eV (0.6% of their mean size) from canonical CCSD(T) on average, and at most 0.04 eV (3%), and bound every complex a little too weakly.", "charges_and_bond_orders": "Charges, Wiberg's bond orders (both in intrinsic atomic orbitals) and frontier levels are ωB97M-V's in SMD. Atoms are numbered by their lines in that point's own structure, and angles are in degrees.", "free_energies": "A free energy adds to each method's energy the zero-point and thermal terms of a rigid rotor and harmonic oscillator, with Grimme's free-rotor entropy for soft modes, at 1 mol/L. Each state is the lowest arrangement that was found for it, with no symmetry number or entropy of conformers, so values are for one bond. Changes of conformer and of hydrogen bonds, the moves of protons away from an intermediate's centre or within the reactants' and products' complexes, and a metal's uptake of water are all taken to be fast.", "barriers_and_rates": "The barrier is the largest rise in free energy along the path, from the separate reactants, their complex, or any intermediate that is reached before that rise's top. B3LYP-D4, with estimated thermal terms, judges which minima off the path are so reached. But where such a minimum seemed deep enough to raise the barrier, and its way in lay within about 30 kJ/mol of that top, ωB97M-V at 25 °C settles it for all methods. Every method's barrier is along the path that is lowest by ωB97M-V, which needn't be its own lowest. Rates are Eyring's, with no tunnelling or recrossing. The continuum is that of pure water at 25 °C at every temperature, which is a rough stand-in for a hot or concentrated bath, and its own entropy is counted in the energy. Bringing molecules together costs a gas's entropy here, so a barrier from the separate reactants probably grows too fast with temperature, by roughly 15 kJ/mol in 100 K, and these rates give no reliable activation energy."}, "known_errors": "These calculations missed their check against measurements, in every method. On 31 measured rates of molecules in water, ωB97M-V's barriers are 13 kJ/mol (17%) off on average, which is over a hundredfold in rate. It orders 49 of 53 clearly different pairs of molecules' rates rightly, but its differences are about as far off as the measured ones are large. Against 19 etch rates of Si, Ge and their compounds, each taken as one site's barrier, it's 27 kJ/mol (30%) off, and orders only 16 of 21 clear pairs rightly, so it doesn't predict selectivities. Its 22 activation energies are 30 kJ/mol (51%) too low on average. No molecule tested an oxidation, fluoride's attack on Si, or any bond of Si or Ge but Si–O, and nothing tested HfO₂, ZrO₂, a low-k film or any III–V compound but AlN. For bonds of Ge, ωB97M-V rightly makes SiGe slower than Si in TMAH, but with a barrier 40 kJ/mol (46%) too high. That of Ge in H₂O₂ is 57 (83%) too high, which wrongly makes it slower than Si there, though it really etches far faster. In our oxidations by peroxides, ωB97M-V is on average 14 kJ/mol (about 12% of the barrier) above CCSD(T) at 100 highest saddles whose O–O is over 1.7 Å, by up to 49, but on average level with it at 292 shorter ones. So a barrier with a long O–O is probably too high, and its choice between two mechanisms with unlike O–O lengths is unreliable. The products' complex is the lowest oxidised form that was found, which may lie further steps beyond the last saddle. In our own tests, three new searches in place of the one, with an earlier and less thorough way of following them up, moved 102 barriers by 4 kJ/mol (6%) on average, 13 of them by over 10, and by at most 26. Converging and vibrating the structures again in a triple-zeta basis on every atom moved 21 smaller cases' barriers by 1.2 kJ/mol (1.4%) on average, and by at most 4. The forces leave out the grid's response. Adding it, on a finer grid, moved 34 structures' free energies by 0.3 kJ/mol on average (0.4% of a typical barrier), and by at most 3.", "separate_reactants": {"about": "The zero of every level is the cluster alone at 1 mol/L, and the etchant together with its waters at 1 mol/L, each in the continuum.", "cluster": {"centre": "Ge2", "centre's_charge": 0.46, "centre's_neighbours": [{"atoms": "Ge2–Ge5", "group": "GeH₃, which leaves", "length_ang": 2.448, "bond_order": 0.95, "charge": 0.26}, {"atoms": "Ge2–O1", "group": "OH", "length_ang": 1.853, "bond_order": 0.73, "charge": -0.89, "hydrogen_bonds_accepted": 0, "angle_from_the_leaving_atom": 108}, {"atoms": "Ge2–Ge3", "group": "GeH₃", "length_ang": 2.44, "bond_order": 0.97, "charge": 0.28, "angle_from_the_leaving_atom": 113}, {"atoms": "Ge2–Ge4", "group": "GeH₃", "length_ang": 2.448, "bond_order": 0.95, "charge": 0.26, "angle_from_the_leaving_atom": 112}], "highest_filled_eV": -8.948, "lowest_empty_eV": 0.971}, "etchant_with_its_waters": {"molecules": "H₂O₂ + 3 H₂O", "highest_filled_eV": -10.452}}, "mechanism": "oxidation in one step", "lowest_path_found": [{"point": "the reactants' complex", "molecules": "Ge₄H₁₀O + H₂O₂ + 3 H₂O", "free_energy_at_25_C_kJ_per_mol": {"ωB97M-V": 22.5, "PBE0-D3(BJ)": 18.4, "r²SCAN-D4": 16.4, "LC-ωPBE-D3(BJ)": 22.9, "ωB97M-V in C-PCM": 21.6}, "energy_without_thermal_terms_by_ωB97M-V_kJ_per_mol": -36.9, "centre": "Ge2", "centre's_charge": 0.44, "centre's_neighbours": [{"atoms": "Ge2–Ge5", "group": "GeH₃, which leaves", "length_ang": 2.446, "bond_order": 0.96, "charge": 0.26}, {"atoms": "Ge2–O1", "group": "OH", "length_ang": 1.86, "bond_order": 0.69, "charge": -0.8, "hydrogen_bonds_accepted": 2, "angle_from_the_leaving_atom": 105}, {"atoms": "Ge2–Ge3", "group": "GeH₃", "length_ang": 2.44, "bond_order": 0.97, "charge": 0.28, "angle_from_the_leaving_atom": 114}, {"atoms": "Ge2–Ge4", "group": "GeH₃", "length_ang": 2.444, "bond_order": 0.96, "charge": 0.28, "angle_from_the_leaving_atom": 113}]}, {"point": "saddle 1", "what": "Between the two ends of its descents, Ge2–O6 forms, Ge5–O6 forms, Ge2–Ge5 breaks and O6–O7 breaks.", "unstable_mode_per_cm": "497i", "that_mode_mostly_changes": ["O6–O7", "Ge5–O6", "Ge2–O6"], "free_energy_at_25_C_kJ_per_mol": {"ωB97M-V": 151.2, "PBE0-D3(BJ)": 143.2, "r²SCAN-D4": 110.8, "LC-ωPBE-D3(BJ)": 174.7, "ωB97M-V in C-PCM": 156.7}, "energy_without_thermal_terms_by_ωB97M-V_kJ_per_mol": 96.0, "centre": "Ge2", "centre's_charge": 0.56, "centre's_neighbours": [{"atoms": "Ge2–Ge5", "group": "GeH₃, which leaves", "length_ang": 2.543, "bond_order": 0.75, "charge": 0.27}, {"atoms": "Ge2–O1", "group": "OH", "length_ang": 1.929, "bond_order": 0.57, "charge": -0.94, "hydrogen_bonds_accepted": 0, "angle_from_the_leaving_atom": 91}, {"atoms": "Ge2–Ge3", "group": "GeH₃", "length_ang": 2.439, "bond_order": 0.95, "charge": 0.26, "angle_from_the_leaving_atom": 117}, {"atoms": "Ge2–Ge4", "group": "GeH₃", "length_ang": 2.443, "bond_order": 0.94, "charge": 0.24, "angle_from_the_leaving_atom": 122}, {"atoms": "Ge2–O6", "group": "O(O)", "length_ang": 2.082, "bond_order": 0.38, "charge": -0.51, "hydrogen_bonds_accepted": 1, "angle_from_the_leaving_atom": 66}], "other_changing_bonds": [{"atoms": "Ge5–O6", "length_ang": 2.556, "bond_order": 0.18}, {"atoms": "O6–O7", "length_ang": 1.664, "bond_order": 0.72}]}, {"point": "the products' complex", "molecules": "Ge₄H₁₀O₂ + 4 H₂O", "free_energy_at_25_C_kJ_per_mol": {"ωB97M-V": -350.3, "PBE0-D3(BJ)": -337.2, "r²SCAN-D4": -348.2, "LC-ωPBE-D3(BJ)": -348.7, "ωB97M-V in C-PCM": -342.7}, "energy_without_thermal_terms_by_ωB97M-V_kJ_per_mol": -415.8, "centre": "Ge2", "centre's_charge": 0.89, "centre's_neighbours": [{"atoms": "Ge2–Ge5", "group": "GeH₃(O), which leaves", "length_ang": 3.292, "bond_order": 0, "charge": 0.81}, {"atoms": "Ge2–O1", "group": "OH", "length_ang": 1.831, "bond_order": 0.74, "charge": -0.85, "hydrogen_bonds_accepted": 1}, {"atoms": "Ge2–Ge3", "group": "GeH₃", "length_ang": 2.447, "bond_order": 0.94, "charge": 0.27}, {"atoms": "Ge2–Ge4", "group": "GeH₃", "length_ang": 2.445, "bond_order": 0.94, "charge": 0.26}, {"atoms": "Ge2–O6", "group": "O(Ge)", "length_ang": 1.824, "bond_order": 0.73, "charge": -0.91, "hydrogen_bonds_accepted": 1}]}], "barrier": {"at_25_C_kJ_per_mol": {"ωB97M-V": 151.2, "PBE0-D3(BJ)": 143.2, "r²SCAN-D4": 110.8, "LC-ωPBE-D3(BJ)": 174.7, "ωB97M-V in C-PCM": 156.7}, "range_over_the_methods_kJ_per_mol": 63.9, "that_range_as_percent_of_ωB97M-V's_barrier": 42, "by_ωB97M-V_it_runs": "from the separate reactants to saddle 1", "its_parts_by_ωB97M-V_kJ_per_mol": {"energy_in_a_vacuum": 62.6, "the_continuum": 33.4, "zero_point_energy": 0.7, "thermal_enthalpy": 0.3, "minus_T_times_entropy": 54.3}, "the_same_rise_by_the_structures'_B3LYP-D4_kJ_per_mol": 139.8}, "rates": [{"celsius": 25, "barrier_by_ωB97M-V_kJ_per_mol": 151.2, "log10_of_the_rate_per_second_with_1_mol_per_L_of_etchant": {"ωB97M-V": -13.7, "PBE0-D3(BJ)": -12.3, "r²SCAN-D4": -6.6, "LC-ωPBE-D3(BJ)": -17.8, "ωB97M-V in C-PCM": -14.7}, "log10_of_the_dilute_rate_constant_from_the_separate_reactants_by_ωB97M-V_L_per_mol_s": -13.7}, {"celsius": 80, "barrier_by_ωB97M-V_kJ_per_mol": 161.7, "log10_of_the_rate_per_second_with_1_mol_per_L_of_etchant": {"ωB97M-V": -11.0, "PBE0-D3(BJ)": -9.9, "r²SCAN-D4": -5.1, "LC-ωPBE-D3(BJ)": -14.5, "ωB97M-V in C-PCM": -11.9}}], "another_path": {"mechanism": "oxidation in several steps", "points": ["the reactants' complex", {"point": "saddle 2", "what": "Between the two ends of its descents, Ge5–O6 forms, Ge2–Ge5 breaks, H22 moves from O8 to O1 and H24 moves from O6 to O8.", "unstable_mode_per_cm": "116i", "that_mode_mostly_changes": ["Ge2–Ge5", "Ge5–O6", "O6–H24"], "free_energy_at_25_C_kJ_per_mol": {"ωB97M-V": 156.3, "PBE0-D3(BJ)": 148.5, "r²SCAN-D4": 137.8, "LC-ωPBE-D3(BJ)": 175.9, "ωB97M-V in C-PCM": 156.7}, "energy_without_thermal_terms_by_ωB97M-V_kJ_per_mol": 99.1, "centre": "Ge2", "centre's_charge": 0.23, "centre's_neighbours": [{"atoms": "Ge2–Ge5", "group": "GeH₃(O), which leaves", "length_ang": 2.737, "bond_order": 0.56, "charge": 0.59}, {"atoms": "Ge2–O1", "group": "OH₂", "length_ang": 2.029, "bond_order": 0.52, "charge": -0.69, "hydrogen_bonds_accepted": 0, "angle_from_the_leaving_atom": 111}, {"atoms": "Ge2–Ge3", "group": "GeH₃", "length_ang": 2.48, "bond_order": 0.97, "charge": 0.23, "angle_from_the_leaving_atom": 116}, {"atoms": "Ge2–Ge4", "group": "GeH₃", "length_ang": 2.474, "bond_order": 0.97, "charge": 0.24, "angle_from_the_leaving_atom": 128}], "other_changing_bonds": [{"atoms": "Ge5–O6", "length_ang": 1.99, "bond_order": 0.49}, {"atoms": "O6–H24", "length_ang": 1.726, "bond_order": 0.1}]}, {"point": "intermediate 1", "what": "an intermediate with the bond broken and nothing in its place", "molecules": "Ge₃H₈O + GeH₄O₂ + 3 H₂O", "free_energy_at_25_C_kJ_per_mol": {"ωB97M-V": 110.5, "PBE0-D3(BJ)": 117.1, "r²SCAN-D4": 109.0, "LC-ωPBE-D3(BJ)": 137.5, "ωB97M-V in C-PCM": 105.7}, "energy_without_thermal_terms_by_ωB97M-V_kJ_per_mol": 48.6, "centre": "Ge2", "centre's_charge": 0.02, "centre's_neighbours": [{"atoms": "Ge2–Ge5", "group": "GeH₃(O), which leaves", "length_ang": 4.338, "bond_order": 0, "charge": 0.82}, {"atoms": "Ge2–O1", "group": "OH₂", "length_ang": 2.097, "bond_order": 0.48, "charge": -0.69, "hydrogen_bonds_accepted": 0, "angle_from_the_leaving_atom": 107}, {"atoms": "Ge2–Ge3", "group": "GeH₃", "length_ang": 2.5, "bond_order": 0.99, "charge": 0.21, "angle_from_the_leaving_atom": 156}, {"atoms": "Ge2–Ge4", "group": "GeH₃", "length_ang": 2.504, "bond_order": 0.99, "charge": 0.18, "angle_from_the_leaving_atom": 71}]}, {"point": "saddle 3", "what": "Between the two ends of its descents, Ge2–O6 forms, O6–O7 breaks and H27 moves from O10 to O7.", "unstable_mode_per_cm": "376i", "that_mode_mostly_changes": ["O6–O7", "Ge2–O6"], "free_energy_at_25_C_kJ_per_mol": {"ωB97M-V": 159.1, "PBE0-D3(BJ)": 153.2, "r²SCAN-D4": 126.0, "LC-ωPBE-D3(BJ)": 196.3, "ωB97M-V in C-PCM": 145.3}, "energy_without_thermal_terms_by_ωB97M-V_kJ_per_mol": 103.5, "centre": "Ge2", "centre's_charge": 0.16, "centre's_neighbours": [{"atoms": "Ge2–Ge5", "group": "GeH₃(O), which leaves", "length_ang": 3.174, "bond_order": 0.17, "charge": 0.75}, {"atoms": "Ge2–O1", "group": "OH₂", "length_ang": 2.056, "bond_order": 0.49, "charge": -0.69, "hydrogen_bonds_accepted": 0, "angle_from_the_leaving_atom": 108}, {"atoms": "Ge2–Ge3", "group": "GeH₃", "length_ang": 2.508, "bond_order": 0.94, "charge": 0.17, "angle_from_the_leaving_atom": 122}, {"atoms": "Ge2–Ge4", "group": "GeH₃", "length_ang": 2.492, "bond_order": 0.98, "charge": 0.2, "angle_from_the_leaving_atom": 133}, {"atoms": "Ge2–O6", "group": "O(Ge)(O)", "length_ang": 2.595, "bond_order": 0.17, "charge": -0.51, "hydrogen_bonds_accepted": 0, "angle_from_the_leaving_atom": 36}], "other_changing_bonds": [{"atoms": "O6–O7", "length_ang": 1.601, "bond_order": 0.86}]}, "the products' complex"], "barrier_at_25_C_kJ_per_mol": {"ωB97M-V": 159.1, "PBE0-D3(BJ)": 153.2, "r²SCAN-D4": 137.8, "LC-ωPBE-D3(BJ)": 196.3, "ωB97M-V in C-PCM": 156.7}}, "rival_saddles": [{"between_the_same_states_as": "saddle 1", "point": "saddle 4", "what": "Between the two ends of its descents, Ge2–O6 forms, Ge5–O6 forms, Ge2–Ge5 breaks, O6–O7 breaks, H11 moves from O1 to O10 and H28 moves from O10 to O7.", "unstable_mode_per_cm": "549i", "that_mode_mostly_changes": ["O6–O7", "Ge5–O6", "Ge2–O6"], "free_energy_at_25_C_kJ_per_mol": {"ωB97M-V": 160.2, "PBE0-D3(BJ)": 134.1, "r²SCAN-D4": 89.8, "LC-ωPBE-D3(BJ)": 189.4, "ωB97M-V in C-PCM": 157.2}, "energy_without_thermal_terms_by_ωB97M-V_kJ_per_mol": 104.6, "centre": "Ge2", "centre's_charge": 0.55, "centre's_neighbours": [{"atoms": "Ge2–Ge5", "group": "GeH₃(O), which leaves", "length_ang": 2.632, "bond_order": 0.64, "charge": 0.34}, {"atoms": "Ge2–O1", "group": "OH", "length_ang": 1.833, "bond_order": 0.75, "charge": -0.84, "hydrogen_bonds_accepted": 1, "angle_from_the_leaving_atom": 126}, {"atoms": "Ge2–Ge3", "group": "GeH₃", "length_ang": 2.444, "bond_order": 0.95, "charge": 0.28, "angle_from_the_leaving_atom": 109}, {"atoms": "Ge2–Ge4", "group": "GeH₃", "length_ang": 2.469, "bond_order": 0.9, "charge": 0.25, "angle_from_the_leaving_atom": 97}, {"atoms": "Ge2–O6", "group": "OH(Ge)(O)", "length_ang": 2.347, "bond_order": 0.25, "charge": -0.44, "hydrogen_bonds_accepted": 0, "angle_from_the_leaving_atom": 57}], "other_changing_bonds": [{"atoms": "Ge5–O6", "length_ang": 2.377, "bond_order": 0.24}, {"atoms": "O6–O7", "length_ang": 1.77, "bond_order": 0.67}]}], "net_reaction": {"about": "That bond's reaction with the neutral reagent, between separate molecules in the continuum with no explicit water, each at 1 mol/L but for water, which is pure. The path's own products may differ from these, as by taking up water. Against eight measured equilibria, ωB97M-V's net reactions are 28 kJ/mol (109%) too favourable for the four in which HF replaces a borate's OH, and 6 (47%) off on average for the rest.", "smiles": "OO + [OH][Ge]([GeH3])([GeH3])[GeH3] >> O + [OH][Ge]([GeH3])([GeH3])[O][GeH3]", "free_energy_at_25_C_kJ_per_mol": {"ωB97M-V": -363.9, "PBE0-D3(BJ)": -346.2, "r²SCAN-D4": -357.1, "LC-ωPBE-D3(BJ)": -361.5, "CCSD(T)": -368.8, "ωB97M-V in C-PCM": -358.4}, "energy_without_thermal_terms_by_ωB97M-V_kJ_per_mol": -378.0}, "other_saddles_or_held_points": {"about": "These are the structures' own B3LYP-D4 energies, with no thermal terms, above the reactants' complex. None is on the paths above.", "list": [{"between": ["the products' complex", "a side reaction's product"], "is_a_saddle": true, "energy_kJ_per_mol": 93.4, "changing_bonds_ang": ["O–Ge 2.17", "Ge–Ge 2.60", "Ge–O 2.50", "O–O 1.71"]}, {"between": ["the reactants' complex", "an adduct"], "is_a_saddle": true, "energy_kJ_per_mol": 97.2, "changing_bonds_ang": ["Ge–O 2.53", "O–H 1.44", "O–H 1.11", "O–H 1.07", "O–H 1.35"]}, {"between": ["the reactants' complex", "an adduct"], "is_a_saddle": true, "energy_kJ_per_mol": 100.6, "changing_bonds_ang": ["Ge–O 2.49"]}, {"between": ["the products' complex", "intermediate 1"], "is_a_saddle": true, "energy_kJ_per_mol": 129.1, "changing_bonds_ang": ["Ge–O 2.63", "O–O 1.58"]}, {"between": ["the products' complex", "an adduct"], "is_a_saddle": true, "energy_kJ_per_mol": 133.0, "changing_bonds_ang": ["Ge–Ge 2.54", "Ge–O 2.09", "Ge–O 2.60", "O–O 1.65", "O–H 1.06", "O–H 1.45"]}, {"between": ["an intermediate with the bond broken and a new group on the centre", "a side reaction's product"], "is_a_saddle": false, "energy_kJ_per_mol": 148.9, "changing_bonds_ang": ["Ge–Ge 4.00"]}]}, "starts_in_the_search": 14306, "doubts": ["Some of these results are doubtful; see the notes after them."], "series": ["Ge–GeH₃, with OH or GeH₃ on the centre, in which what changes is the number of GeH₃ groups on the centre", "Ge(OH)–GeH₃, with SiH₃ or GeH₃ on the centre, in which what changes is the number of GeH₃ groups on the centre", "M(OH) with three M′H₃ groups, one of which leaves, in which what changes is the elements M and M′", "Ge(GeH₃)₂(OH)–GeH₃ with each etchant"], "structures_ang": {"the separate cluster": ["O 1.808 0.984 -0.810", "Ge 0.306 0.133 -0.140", "Ge 0.783 -2.222 -0.567", "Ge 0.159 0.662 2.246", "Ge -1.631 0.958 -1.389", "H 1.740 1.945 -0.694", "H 2.061 -2.662 0.175", "H -0.398 -3.080 -0.070", "H 0.976 -2.472 -2.077", "H 1.419 0.174 2.992", "H 0.029 2.186 2.452", "H -1.077 -0.023 2.864", "H -1.779 2.484 -1.209", "H -2.918 0.277 -0.878", "H -1.479 0.656 -2.895"], "the reactants' complex": ["O 0.211 -0.017 0.206", "Ge -1.268 -1.137 0.087", "Ge -3.085 0.369 0.704", "Ge -0.872 -2.962 1.663", "Ge -1.333 -1.865 -2.247", "O 0.883 1.392 -1.997", "O 2.302 1.444 -1.733", "O 2.354 3.320 0.156", "O 2.713 -0.954 -0.359", "O 0.324 2.260 1.626", "H 1.071 -0.503 0.166", "H -4.441 -0.333 0.492", "H -2.965 0.784 2.184", "H -3.035 1.636 -0.174", "H -2.061 -3.944 1.641", "H 0.411 -3.727 1.277", "H -0.708 -2.410 3.094", "H -1.587 -0.664 -3.180", "H -2.457 -2.900 -2.456", "H 0.014 -2.512 -2.633", "H 0.537 0.874 -1.216", "H 2.373 2.189 -1.063", "H 1.617 3.004 0.743", "H 2.070 4.191 -0.163", "H 3.388 -0.859 0.329", "H 2.745 -0.112 -0.869", "H 0.542 2.057 2.548", "H 0.259 1.378 1.173"], "saddle 1": ["O 2.654 -0.681 2.212", "Ge 1.370 -0.211 0.851", "Ge 1.851 2.179 0.859", "Ge 2.222 -1.550 -1.007", "Ge -0.534 -1.004 2.340", "O -0.519 0.062 0.016", "O -0.768 0.915 -1.390", "O -2.602 -0.490 -2.563", "O -1.652 3.151 -0.386", "O -1.420 -2.375 -1.019", "H 2.644 -1.638 2.372", "H 3.219 2.492 1.502", "H 0.764 2.942 1.651", "H 1.854 2.743 -0.578", "H 1.598 -1.117 -2.350", "H 3.758 -1.417 -1.119", "H 1.898 -3.047 -0.797", "H -1.962 -1.356 1.886", "H -0.637 0.087 3.431", "H 0.061 -2.279 2.991", "H -1.141 1.779 -1.008", "H -1.540 0.418 -1.839", "H -3.506 -0.312 -2.260", "H -2.331 -1.329 -2.112", "H -2.522 3.046 0.032", "H -1.058 3.406 0.340", "H -1.013 -1.576 -0.604", "H -0.686 -2.838 -1.450"], "the products' complex": ["O -1.251 0.613 0.856", "Ge -0.809 0.772 -0.913", "Ge -2.751 -0.112 -2.112", "Ge 0.042 3.026 -1.325", "Ge 0.738 -2.064 -1.550", "O 0.655 -0.299 -1.113", "O -0.944 -1.919 1.808", "O 2.399 0.250 0.960", "O 1.716 -1.982 2.471", "O 0.709 1.959 2.240", "H -0.621 1.140 1.411", "H -3.754 1.035 -2.332", "H -2.303 -0.672 -3.474", "H -3.415 -1.227 -1.284", "H -0.837 4.055 -0.589", "H 1.491 3.126 -0.814", "H 0.012 3.321 -2.836", "H 1.814 -2.658 -0.631", "H 1.140 -2.135 -3.033", "H -0.650 -2.679 -1.304", "H 2.243 -0.541 1.528", "H -1.111 -2.512 1.060", "H -1.086 -1.007 1.443", "H 0.747 -1.992 2.263", "H 1.765 -1.841 3.428", "H 1.835 0.079 0.168", "H 1.406 1.412 1.788", "H 0.820 2.853 1.884"], "saddle 2": ["O 0.807 -0.795 -1.263", "Ge 0.307 -0.613 0.695", "Ge -1.479 -2.334 0.717", "Ge 2.292 -1.816 1.553", "Ge -0.485 1.942 1.270", "O 1.484 1.985 0.988", "O 2.095 3.313 1.149", "O 2.167 1.424 -1.578", "O -1.277 -0.903 -2.814", "O -3.170 0.450 -1.381", "H -0.004 -0.839 -1.874", "H -1.319 -3.342 -0.445", "H -1.440 -3.136 2.040", "H -2.902 -1.734 0.610", "H 3.590 -1.089 1.128", "H 2.408 -3.282 1.066", "H 2.270 -1.846 3.100", "H -1.437 1.256 2.310", "H -1.231 2.125 -0.076", "H -0.360 3.381 1.881", "H 2.340 3.315 2.091", "H 1.333 0.026 -1.521", "H 1.736 2.064 -2.166", "H 1.934 1.716 -0.656", "H -1.577 -1.822 -2.902", "H -2.003 -0.438 -2.324", "H -3.417 -0.157 -0.664", "H -2.662 1.148 -0.931"], "intermediate 1": ["O 0.070 -1.292 -1.158", "Ge -0.994 -0.924 0.612", "Ge -2.234 -3.086 0.413", "Ge 0.877 -1.855 1.991", "Ge 1.035 2.322 2.653", "O 0.947 2.133 0.799", "O -0.415 2.331 0.350", "O -1.329 -0.123 -3.080", "O -0.027 2.208 -2.452", "O 2.005 0.517 -1.149", "H -0.483 -0.955 -1.926", "H -3.337 -3.045 -0.681", "H -1.362 -4.327 0.075", "H -2.979 -3.434 1.731", "H 1.429 -3.242 1.554", "H 0.461 -2.020 3.479", "H 2.112 -0.912 2.019", "H 2.532 2.097 2.884", "H 0.126 1.240 3.243", "H 0.551 3.747 2.945", "H -0.809 1.417 0.442", "H 0.868 -0.679 -1.154", "H -1.099 -0.396 -3.982", "H -0.909 0.764 -2.958", "H -0.225 3.042 -2.904", "H -0.211 2.372 -1.501", "H 1.728 1.038 -0.358", "H 1.672 1.060 -1.887"], "saddle 3": ["O -0.444 -1.185 -0.691", "Ge -0.186 -0.806 1.313", "Ge -1.770 -2.641 1.955", "Ge 1.933 -2.111 1.455", "Ge -0.868 2.255 1.803", "O 0.468 1.616 0.648", "O 1.101 2.875 -0.110", "O 1.688 -0.540 -2.092", "O -1.920 0.714 -1.784", "O 0.460 1.871 -2.516", "H -1.097 -0.528 -1.084", "H -1.484 -4.034 1.325", "H -1.790 -2.859 3.492", "H -3.235 -2.302 1.564", "H 1.965 -3.402 0.593", "H 2.205 -2.555 2.916", "H 3.174 -1.283 1.028", "H -0.553 1.909 3.267", "H -2.257 1.773 1.359", "H -0.737 3.775 1.581", "H 2.034 2.729 0.123", "H 0.402 -1.025 -1.216", "H 1.338 0.335 -2.393", "H 1.813 -1.062 -2.900", "H -1.149 1.207 -2.156", "H -2.447 0.442 -2.551", "H 0.745 2.339 -1.686", "H 0.608 2.493 -3.244"], "saddle 4": ["O -1.480 0.593 0.023", "Ge -0.482 -0.932 0.214", "Ge -0.744 -2.353 -1.757", "Ge -1.535 -1.728 2.301", "Ge 2.021 -1.070 1.019", "O 1.272 0.230 -0.825", "O 1.595 1.144 -2.305", "O -0.852 2.276 2.031", "O 1.384 2.539 0.481", "O -0.986 1.895 -2.332", "H -1.314 1.056 -0.839", "H -2.236 -2.670 -1.982", "H -0.186 -1.633 -3.001", "H 0.024 -3.673 -1.550", "H -1.069 -3.161 2.624", "H -1.137 -0.800 3.467", "H -3.072 -1.716 2.155", "H 2.810 0.154 1.505", "H 1.668 -1.925 2.268", "H 2.841 -1.940 0.054", "H 1.294 1.099 -0.301", "H 1.739 0.355 -2.855", "H -1.180 1.652 1.329", "H -0.702 1.715 2.808", "H 0.620 2.528 1.112", "H 1.190 3.263 -0.135", "H -1.449 1.481 -3.076", "H -0.034 1.623 -2.432"]}, "notes_on_the_results": {"doubts": ["By PBE0-D3(BJ) and r²SCAN-D4, saddle 4 is lower than saddle 1, so their own lowest path would cross that one."]}, "run_times": ["search by a learned potential (OrbMol-v2) plus a model of solvation, 3 runs (28 atoms): 276 to 1,161 s each on 32 vCPUs (AMD EPYC).", "convergence of saddles, with the descents to their ends, by B3LYP-D4 in C-PCM water, in PySCF, 13 runs (28 atoms): 551 to 4,349 s each on 16 vCPUs (AMD EPYC, Intel Xeon).", "relaxation of the lowest candidates by B3LYP-D4 in C-PCM water, in PySCF, 3 runs (28 atoms): 564 to 729 s each on 16 vCPUs (AMD EPYC, Intel Xeon).", "vibrations by B3LYP-D4 in C-PCM water, in PySCF, 8 runs (28 atoms): 643 to 1,136 s each on 32 vCPUs (AMD EPYC, Intel Xeon).", "def2-TZVPD single points in PySCF, in four functionals in SMD water, and in ωB97M-V also in C-PCM and a vacuum, 12 runs (28 atoms): 672 to 1,237 s each on 8 vCPUs (AMD EPYC, Intel Xeon).", "search by a learned potential (OrbMol-v2) plus a model of solvation, 4 runs (13 to 16 atoms): 31 to 167 s each on 16 vCPUs (AMD EPYC, Intel Xeon).", "relaxation of the lowest candidates by B3LYP-D4 in C-PCM water, in PySCF, 2 runs (15 to 16 atoms): 80 to 295 s each on 8 vCPUs (AMD EPYC).", "vibrations by B3LYP-D4 in C-PCM water, in PySCF, 2 runs (15 to 16 atoms): 257 to 342 s each on 16 vCPUs (AMD EPYC).", "relaxation of the lowest candidates by B3LYP-D4 in C-PCM water, in PySCF, 3 runs (3 to 13 atoms): 17 to 130 s each on 4 vCPUs (AMD EPYC).", "vibrations by B3LYP-D4 in C-PCM water, in PySCF, 3 runs (3 to 13 atoms): 7 to 184 s each on 4 vCPUs (AMD EPYC, Intel Xeon).", "search by a learned potential (OrbMol-v2) plus a model of solvation, 2 runs (3 to 4 atoms): 10 to 60 s each on 4 vCPUs (AMD EPYC).", "def2-TZVPD single points in PySCF, in four functionals in SMD water, and in ωB97M-V also in C-PCM and a vacuum, 5 runs (3 to 16 atoms): 18 to 403 s each on 4 vCPUs (AMD EPYC, Intel Xeon)."]}